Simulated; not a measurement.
{"material": "amorphous SiO₂/largely crystalline HfO₂ with an oxide layer of 75% Zr and 25% Sn", "family": "dipole layers between amorphous silica and largely crystalline hafnia", "design": {"dopant": "Zr", "codopant": "Sn", "share": 25}, "added_cations_1e14_per_cm2": {"Sn": 1.81, "Zr": 5.44}, "method": "Learned potentials made this structure. NEP89 quenched the two films, and PET-MAD relaxed them, and then, with every mass set to 25 u, melted the middle of the stack at 5000 K, held it at 3200 K for 4.5 ps, cooled it to 1400 K in 9 ps and then to 100 K, and relaxed it. r²SCAN at 500 eV (PAW, Γ point, dipole correction) then relaxed it for up to 12 steps, towards 0.12 eV/Å. Atoms tagged 0 stayed where the potentials put them, and those tagged 2 moved as one body. The undoped stacks' and crystalline oxides' values were calculated beforehand in the DFT code, with the same PAW files. A threshold shift is the vacuum step of a blank, which is the same stack with a layer of HfO₂, less this stack's.", "check_against_measurements": "This method missed its check: for six elements, differences between mean shifts were 0.32 V off, where 0.25 was allowed and predicting no change gives 0.44. That supports a large change's direction, and not its size. The other quantities are unchecked. No measured shift was compared for Sn. No measured shift was compared for Zr.", "limits": "There is no silicon channel, gate metal or fixed charge, and the layer was put at the interface by hand. The potentials have no explicit long-range electrostatics. PET-MAD's energies favour large dipoles more than r²SCAN's do, so it probably exaggerates differences between layers. The slab's free faces can set its gap. The melt's height is fixed by an assumed volume for each oxide, which the added thickness mostly repeats.", "note": "This is one small glass. Its step scatters from glass to glass by 0.6 to 1.2 V, depending on the layer, so only the mean of many is a prediction. A state's shares are as the DFT code divides it among the atoms, and another division would give other shares.", "zero_of_the_shifts": "The blank only adds HfO₂ to HfO₂, which should shift nothing, yet its vacuum step lies 0.26 ± 0.05 V from that of the stack with no layer, for an unknown cause. So the zero of these shifts is unsure by about that much, and those from the blank were mostly more negative than the measured ones. This layer's mean shift is negative from the blank and positive from the stack with no layer, so the calculation doesn't show which way it moves a threshold.", "threshold_shift_of_all_cells_V": {"mean": -0.15, "standard_error": 0.069, "cells": 124, "mean_from_the_stack_with_no_layer": 0.107}, "r2SCAN": {"vacuum_step_hafnia_less_silica_eV": -0.498, "slab_gap_eV": 3.578, "highest_filled_state_shares": {"O": 0.96, "Si": 0.0, "Hf": 0.04, "Zr": 0.0, "Sn": 0.0}, "lowest_empty_state_shares": {"O": 0.48, "Si": 0.02, "Hf": 0.11, "Zr": 0.17, "Sn": 0.22}, "threshold_shift_V": -0.792, "largest_force_left_eV_per_angstrom": 0.091, "dopants": {"Sn": {"effective_coordination_number": 5.37, "oxygen_bond_angstrom": 2.05, "share_of_its_oxygens_on_Si": 0.27, "share_of_its_oxygens_on_Hf": 0.45}, "Zr": {"effective_coordination_number": 4.96, "oxygen_bond_angstrom": 2.066, "share_of_its_oxygens_on_Si": 0.36, "share_of_its_oxygens_on_Hf": 0.5}}, "Si_O_Si_bridges": 43, "oxygens_on_one_Si": 10, "O_O_bonds": 0}, "structure_from_the_learned_potentials": {"cell_angstrom": [10.5, 10.5, 29.0], "elements": "O O O Si O Si Si Si Si O O O Si O O Si O O Si O Si O O Si O Si O Si O Si O O O O O Si O O Si O Si O O O O O O Si O O O O O O O Si O Si Si Si Si O Si O O O O O Si O O O O Hf O Hf Hf O O O O O O O O O Hf Hf O O O Hf O Hf O O O O Hf O Hf O O O Hf O Hf Hf O O O O Hf Hf Hf O Hf Hf O Hf O O O Hf Hf Hf O O O Hf O Hf O O O O O O O O Hf O O O Zr O Zr O O O Sn O O O O Zr O Zr O O O O Zr O Sn O Zr O", "tags": "101001111001011111000011000010001111110101010010000100011110101101010100221221221222211121211122222122112111212212211112111122121221112121111222111111111111111111111111", "positions_angstrom": [[2.649, 5.09, 10.406], [8.64, 5.703, 7.472], [1.98, 9.702, 8.983], [5.654, 4.928, 6.662], [6.681, 10.021, 8.771], [5.359, 0.377, 8.541], [3.38, 4.62, 11.805], [3.772, 9.591, 11.692], [1.532, 4.767, 9.229], [6.353, 4.644, 8.108], [8.553, 8.902, 7.354], [4.21, 5.891, 12.458], [1.719, 0.686, 8.453], [7.575, 0.078, 12.065], [9.545, 6.169, 11.201], [8.934, 10.127, 11.364], [4.738, 1.179, 9.806], [10.269, 0.364, 11.889], [2.967, 1.622, 5.884], [2.766, 3.223, 5.573], [8.082, 9.222, 8.851], [2.188, 3.916, 7.942], [9.143, 8.59, 12.01], [1.243, 0.901, 11.409], [8.873, 7.211, 5.325], [7.969, 4.474, 8.319], [9.904, 9.843, 5.313], [2.728, 4.519, 6.526], [4.045, 3.158, 11.475], [0.227, 0.651, 5.854], [0.451, 7.987, 6.694], [4.494, 1.259, 5.39], [9.186, 3.697, 12.141], [9.05, 10.169, 9.756], [8.231, 4.43, 9.864], [3.298, 8.819, 8.775], [1.372, 1.446, 9.87], [0.352, 0.469, 14.721], [8.563, 2.838, 5.931], [2.292, 10.21, 11.675], [8.208, 5.837, 5.901], [1.5, 2.056, 12.473], [2.876, 1.287, 7.478], [7.523, 7.578, 17.468], [8.455, 3.114, 7.544], [5.592, 3.574, 5.797], [2.376, 4.319, 13.089], [9.53, 8.482, 6.14], [0.432, 0.506, 7.469], [6.58, 5.996, 5.854], [1.726, 0.815, 5.192], [3.938, 8.707, 10.306], [4.114, 5.325, 6.788], [0.811, 6.047, 8.48], [7.326, 1.817, 5.515], [8.385, 7.296, 11.233], [4.773, 0.429, 12.076], [5.07, 1.904, 11.227], [10.212, 1.844, 15.284], [1.43, 6.865, 7.228], [2.159, 2.817, 13.71], [1.761, 5.754, 6.077], [9.499, 4.568, 10.863], [0.318, 4.076, 10.043], [8.563, 4.352, 5.245], [7.99, 7.857, 9.745], [5.712, 1.647, 7.629], [4.383, 9.703, 7.957], [5.797, 2.002, 6.058], [7.044, 6.886, 11.98], [2.737, 7.598, 7.859], [9.898, 2.016, 5.55], [8.231, 2.96, 21.995], [9.704, 9.959, 23.38], [2.896, 8.358, 15.835], [9.706, 2.959, 23.38], [1.867, 8.208, 22.276], [1.641, 9.624, 17.505], [0.5, 4.707, 23.747], [2.98, 6.458, 21.992], [8.957, 2.41, 14.51], [5.701, 6.46, 21.798], [8.559, 1.21, 23.808], [3.308, 4.709, 23.806], [8.229, 6.462, 21.996], [9.888, 10.366, 19.4], [2.893, 2.418, 18.866], [1.406, 9.739, 19.481], [0.5, 8.209, 23.75], [9.947, 1.763, 16.856], [5.7, 9.959, 21.799], [5.5, 10.265, 19.685], [8.872, 6.357, 19.326], [10.282, 4.898, 19.145], [0.454, 2.958, 21.792], [5.748, 1.208, 23.755], [2.982, 2.959, 21.991], [8.56, 8.211, 23.808], [4.454, 2.958, 23.382], [1.823, 1.199, 20.028], [7.117, 1.21, 22.284], [3.307, 1.21, 23.805], [3.643, 3.951, 16.333], [1.341, 3.432, 18.085], [7.119, 4.71, 22.282], [0.233, 8.005, 18.667], [3.128, 6.285, 19.74], [5.978, 3.119, 19.197], [0.451, 9.958, 21.793], [1.033, 2.996, 14.989], [0.452, 6.459, 21.793], [8.56, 4.712, 23.807], [6.827, 6.344, 19.201], [7.115, 8.21, 22.285], [1.869, 4.707, 22.276], [5.614, 9.543, 17.805], [6.963, 9.11, 16.317], [8.83, 8.55, 18.801], [7.129, 8.407, 20.039], [4.451, 9.958, 23.383], [5.166, 10.36, 15.512], [4.12, 4.105, 19.132], [6.219, 1.745, 14.213], [1.092, 7.604, 16.848], [1.868, 1.209, 22.276], [9.705, 6.459, 23.379], [6.331, 4.98, 17.743], [5.749, 4.708, 23.752], [0.141, 5.615, 17.304], [4.452, 6.458, 23.382], [5.703, 2.958, 21.798], [4.599, 5.581, 17.018], [6.893, 4.635, 20.206], [4.84, 6.84, 18.799], [3.307, 8.209, 23.804], [3.586, 9.824, 19.129], [0.499, 1.21, 23.747], [1.654, 4.964, 20.129], [2.225, 7.998, 20.195], [4.645, 1.598, 19.663], [1.621, 4.484, 16.43], [2.979, 9.959, 21.992], [8.228, 9.96, 21.996], [5.747, 8.209, 23.757], [3.659, 9.859, 17.056], [10.058, 8.241, 15.799], [7.579, 3.083, 13.218], [6.071, 2.351, 17.313], [4.178, 8.688, 12.972], [1.664, 6.155, 15.266], [4.862, 2.058, 15.744], [8.05, 9.989, 14.722], [6.504, 2.48, 11.558], [3.386, 1.384, 17.128], [8.196, 10.095, 17.568], [10.061, 9.27, 14.156], [7.117, 1.227, 19.807], [8.935, 1.37, 18.525], [1.216, 8.276, 13.509], [2.641, 6.135, 17.723], [4.66, 6.381, 15.192], [6.763, 4.697, 13.937], [2.828, 7.352, 14.092], [6.434, 8.192, 14.433], [5.933, 6.426, 13.56], [3.454, 2.094, 14.293], [6.267, 10.221, 13.625], [9.153, 3.301, 19.067]]}, "structure_after_r2SCAN": {"cell_angstrom": [10.5, 10.5, 29.0], "elements": "O O O Si O Si Si Si Si O O O Si O O Si O O Si O Si O O Si O Si O Si O Si O O O O O Si O O Si O Si O O O O O O Si O O O O O O O Si O Si Si Si Si O Si O O O O O Si O O O O Hf O Hf Hf O O O O O O O O O Hf Hf O O O Hf O Hf O O O O Hf O Hf O O O Hf O Hf Hf O O O O Hf Hf Hf O Hf Hf O Hf O O O Hf Hf Hf O O O Hf O Hf O O O O O O O O Hf O O O Zr O Zr O O O Sn O O O O Zr O Zr O O O O Zr O Sn O Zr O", "tags": "101001111001011111000011000010001111110101010010000100011110101101010100221221221222211121211122222122112111212212211112111122121221112121111222111111111111111111111111", "positions_angstrom": [[2.628, 4.939, 10.407], [8.64, 5.703, 7.472], [2.041, 9.708, 8.967], [5.654, 4.928, 6.662], [6.681, 10.021, 8.771], [5.349, 0.338, 8.48], [3.426, 4.402, 11.738], [3.919, 9.429, 11.638], [1.515, 4.739, 9.211], [6.353, 4.644, 8.108], [8.553, 8.902, 7.354], [4.277, 5.682, 12.31], [1.719, 0.686, 8.453], [7.855, 0.314, 12.208], [9.564, 6.122, 11.195], [9.007, 10.108, 11.375], [4.668, 1.046, 9.758], [10.488, 0.029, 11.814], [2.967, 1.622, 5.884], [2.766, 3.223, 5.573], [8.082, 9.222, 8.851], [2.188, 3.916, 7.942], [8.999, 8.528, 11.962], [1.363, 0.761, 11.36], [8.873, 7.211, 5.325], [7.969, 4.474, 8.319], [9.904, 9.843, 5.313], [2.728, 4.519, 6.526], [4.047, 2.93, 11.412], [0.227, 0.651, 5.854], [0.451, 7.987, 6.694], [4.494, 1.259, 5.39], [9.266, 3.573, 12.064], [9.022, 10.17, 9.767], [8.206, 4.443, 9.866], [3.345, 8.81, 8.722], [1.377, 1.414, 9.862], [0.53, 0.14, 14.547], [8.563, 2.838, 5.931], [2.507, 10.178, 11.627], [8.208, 5.837, 5.901], [1.488, 1.946, 12.398], [2.876, 1.287, 7.478], [7.844, 7.102, 17.252], [8.455, 3.114, 7.544], [5.592, 3.574, 5.797], [2.519, 4.097, 13.088], [9.53, 8.482, 6.14], [0.432, 0.506, 7.469], [6.58, 5.996, 5.854], [1.726, 0.815, 5.192], [4.04, 8.621, 10.203], [4.114, 5.325, 6.788], [0.811, 6.047, 8.48], [7.326, 1.817, 5.515], [8.368, 7.213, 11.128], [5.015, 0.194, 11.983], [5.125, 1.722, 11.166], [10.361, 1.498, 15.133], [1.43, 6.865, 7.228], [2.277, 2.558, 13.632], [1.761, 5.754, 6.077], [9.504, 4.52, 10.833], [0.276, 4.037, 9.951], [8.563, 4.352, 5.245], [8.03, 7.81, 9.651], [5.712, 1.647, 7.629], [4.402, 9.672, 7.844], [5.797, 2.002, 6.058], [6.981, 6.748, 11.735], [2.737, 7.598, 7.859], [9.898, 2.016, 5.55], [8.415, 2.209, 21.749], [9.889, 9.208, 23.134], [2.992, 7.988, 15.612], [9.891, 2.208, 23.134], [2.052, 7.458, 22.03], [1.744, 9.178, 17.317], [0.685, 3.956, 23.501], [3.165, 5.708, 21.746], [9.136, 2.098, 14.336], [5.886, 5.71, 21.552], [8.744, 0.459, 23.562], [3.493, 3.958, 23.56], [8.413, 5.711, 21.75], [10.072, 9.839, 19.246], [2.94, 2.003, 18.914], [1.595, 9.086, 19.304], [0.684, 7.459, 23.504], [10.053, 1.297, 16.686], [5.885, 9.208, 21.553], [5.603, 9.559, 19.468], [9.105, 5.792, 19.153], [10.513, 4.358, 18.992], [0.638, 2.207, 21.546], [5.933, 0.458, 23.509], [3.167, 2.208, 21.745], [8.744, 7.46, 23.562], [4.639, 2.207, 23.136], [1.981, 0.537, 19.853], [7.302, 0.46, 22.038], [3.492, 0.459, 23.559], [3.928, 3.589, 16.115], [1.507, 2.894, 17.819], [7.304, 3.959, 22.036], [0.38, 7.499, 18.479], [3.427, 5.593, 19.546], [6.082, 2.339, 19.205], [0.636, 9.207, 21.547], [1.162, 2.668, 14.904], [0.636, 5.709, 21.547], [8.745, 3.961, 23.561], [7.104, 5.671, 18.862], [7.3, 7.46, 22.039], [2.054, 3.957, 22.03], [5.722, 8.964, 17.518], [7.202, 8.613, 16.182], [8.987, 8.059, 18.693], [7.261, 7.726, 19.816], [4.636, 9.208, 23.137], [5.223, 10.11, 15.335], [4.355, 3.518, 19.094], [6.329, 1.556, 14.195], [1.21, 7.185, 16.634], [2.053, 0.459, 22.03], [9.889, 5.709, 23.133], [6.606, 4.692, 17.21], [5.934, 3.958, 23.506], [0.355, 5.156, 17.168], [4.637, 5.707, 23.136], [5.888, 2.208, 21.552], [4.838, 5.265, 16.722], [7.071, 3.963, 19.906], [5.097, 6.244, 18.64], [3.491, 7.458, 23.558], [3.721, 9.117, 18.884], [0.684, 0.459, 23.501], [1.958, 4.147, 19.903], [2.396, 7.265, 19.962], [4.696, 0.874, 19.522], [1.848, 4.114, 16.31], [3.164, 9.209, 21.746], [8.413, 9.209, 21.749], [5.932, 7.458, 23.511], [3.746, 9.474, 16.84], [10.194, 7.873, 15.604], [7.709, 2.783, 13.084], [6.189, 1.89, 17.271], [4.217, 8.435, 12.859], [1.781, 5.795, 15.105], [4.924, 1.741, 15.699], [8.207, 9.697, 14.658], [6.534, 2.376, 11.411], [3.49, 1.004, 17.083], [8.331, 9.627, 17.474], [10.209, 8.96, 13.988], [7.246, 0.536, 19.672], [9.139, 0.85, 18.381], [1.275, 7.915, 13.254], [2.875, 5.619, 17.546], [4.748, 6.113, 14.935], [6.906, 4.468, 13.691], [2.896, 6.992, 13.863], [6.59, 7.905, 14.273], [6.035, 6.179, 13.362], [3.55, 1.768, 14.155], [6.451, 10.057, 13.643], [9.402, 2.775, 18.942]]}, "run_times": ["melt and quench of 2 cells with the learned potential PET-MAD, 64 runs (168 atoms): 4,384 to 7,392 s each on 4 vCPUs (AMD EPYC).", "r²SCAN relaxation, 128 runs (168 atoms): 112 to 1,447 s each on 16 vCPUs (AMD EPYC, Intel Xeon).", "HSE06 single point, 4 runs (168 atoms): 461 to 690 s each on 16 vCPUs (AMD EPYC, Intel Xeon)."]}